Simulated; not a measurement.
{"formula": "Cs4LaAc3S8", "space_group": "R-3m", "property": "Bader charges", "method": {"name": "r²SCAN+rVV10, with Bader's analysis of the density", "program": "our DFT code", "known_error": "In our tests on over 100 crystals, our DFT code's and VASP's mean charges of an element differed by 0.01 e in the median, and by about 0.3 e at most, in perchlorates, where our DFT code's match a calculation with all the electrons."}, "notes": ["A Bader charge is not an oxidation state: in a salt it's usually smaller, and in an alloy it also counts how the atoms share the space.", "Our own script averages the atoms' charges, and gives any maximum of the density on a bond between two like atoms of a non-metal or metalloid to those atoms.", "The values leave out spin–orbit coupling.", "The remaining notes are on the crystal's structure and ground state.", "The gap in r²SCAN+rVV10 is typically 20 to 30% too narrow, by our tests."], "structure": {"cell": {"a": 8.835, "c": 24.16}, "sites": [["Cs", "3a", 0, 0, 0], ["Cs", "9e", 0.5, 0, 0], ["La", "3b", 0, 0, 0.5], ["Ac", "9d", 0.5, 0, 0.5], ["S", "6c", 0, 0, 0.232], ["S", "18h", 0.1633, 0.8367, 0.5642]], "relaxed_in": "r²SCAN+rVV10", "starting_structure": "a calculated one from the Alexandria database"}, "values": {"mean_charges_e": {"Cs": 0.79, "La": 1.94, "Ac": 2.07, "S": -1.41}, "mean_basin_volumes_Å3": {"Cs": 38.8, "La": 22.1, "Ac": 25.3, "S": 36.4}}, "ground_state": {"method": "r²SCAN+rVV10", "program": "our DFT code", "energy_above_hull_meV_per_atom": 3, "magnetic_order": "none"}, "run_times": {"this_property": ["Our DFT code, r²SCAN+rVV10 single point with Bader charges (16 atoms, 108 k-points): 25 s on 16 vCPUs (Intel Xeon)."]}}